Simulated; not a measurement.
{"series": "The size of In on a site of Ni in metals", "what_changes": "the host", "about": "These values are gathered from the members' own records, and the series may have further members that aren't given here. A pair of members is compared in the methods that have both. The methods disagree on it if two put it in opposite orders, each by more than any stated margin, and it's otherwise too close to tell if one is within that margin. Signs are counted likewise. A percentage is null where the mean size is within the margin. Agreement between methods doesn't show that they're right.", "quantities": [{"quantity": "the relaxation volume, in Å³", "methods_and_checks": ["Plane-wave PAW DFT, from supercells' stresses, with each method on its own lattice. On about 4×4×4 k-points the main method (PBEsol, or RPBE in Fe, Co and Ni) missed 63 measured volumes of solutes and vacancies in elemental metals by just over 25% of their mean size on average, with every clear sign right, which narrowly fails a mark that was set beforehand. It was worst in iron and for both vacancies that were checked, whose contractions came out about twice the measured ones. No compound was checked. The series' departures from straight lines depend on the k-mesh, and are unsure."], "members": [{"member": "B2 NiAl", "PBEsol": 13.5, "r²SCAN": 13.7, "RPBE": 14.7}, {"member": "fluorite-type NiSi2", "PBEsol": 25.1, "r²SCAN": 27.0, "RPBE": 27.4}, {"member": "orthorhombic NiSi", "PBEsol": 14.5, "r²SCAN": 15.3, "RPBE": 16.2}], "agreement": {"margin": 0.7, "all methods": {"on_each_member's_sign": {"agree": 3, "disagree": 0}, "on_each_pair's_order": {"agree": 3, "disagree": 0}}, "r²SCAN against PBEsol": {"on_each_member's_sign": {"agree": 3, "disagree": 0}, "on_each_pair's_order": {"agree": 3, "disagree": 0}, "mean_difference": 0.967, "mean_absolute_difference_as_percent_of_the_mean_size": 5.5, "mean_absolute_difference_in_changes_between_members_as_percent_of_their_mean_size": 14.7}, "RPBE against PBEsol": {"on_each_member's_sign": {"agree": 3, "disagree": 0}, "on_each_pair's_order": {"agree": 3, "disagree": 0}, "mean_difference": 1.73, "mean_absolute_difference_as_percent_of_the_mean_size": 9.8, "mean_absolute_difference_in_changes_between_members_as_percent_of_their_mean_size": 9.5}}}]}